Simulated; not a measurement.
{"material": "amorphous Si₆₂B₃₁Al₇ oxide", "nominal_atomic_percent": {"Al": 2.49, "B": 11.03, "O": 64.41, "Si": 22.06}, "how_its_cells_were_made": "The learned potential PET-MAD-S 1.6 cooled 6 melts of about 101 atoms (starting temperature 4300 to 4500 K) at 120 K/ps, with its pressure corrected to DFT's, to 45% of their starting temperature, and then to 300 K in a few ps. VASP, in r²SCAN+rVV10 without spin, then relaxed each glass's atoms and volume at 0 K. Springs kept the hot anions from pairing. So fast a quench leaves more disorder than a real glass has, and the composition may really crystallise or unmix.", "cell": "Number 2 of 6. One cell's values scatter about the glass's.", "atoms_in_the_cell": {"Al": 2, "B": 12, "O": 67, "Si": 23}, "structure": {"method": "A learned potential's quench, last relaxed in r²SCAN+rVV10 by our DFT code.", "cubic_cell_side_angstrom": 11.5, "positions_angstrom": {"Al": [[10.4, 0.26, 8.64], [11.04, 2.58, 10.66]], "B": [[7.33, 10.55, 0.68], [0.24, 8.25, 4.79], [3.69, 7.43, 2.92], [2.03, 4.75, 0.66], [8.18, 2.76, 5.48], [1.11, 6.98, 0.52], [1.25, 7.04, 2.76], [4.11, 2.87, 3.95], [0.64, 1.22, 3.78], [9.66, 7.34, 5.38], [0.72, 10.19, 3.38], [6.44, 2.66, 3.95]], "O": [[9.2, 6.09, 5.66], [0.37, 9.6, 4.56], [6.45, 8.8, 5.42], [4.79, 6.57, 6.55], [9.43, 0.32, 7.23], [3.67, 2.35, 5.11], [1.92, 10.73, 0.15], [1.18, 4.17, 1.59], [7.55, 1.72, 6.1], [10.91, 7.76, 5.77], [7.31, 0.06, 1.61], [1.18, 9.43, 2.33], [4.46, 8.09, 1.99], [8.93, 8.23, 4.64], [2.65, 8.11, 6.39], [7.77, 10.57, 4.01], [10.2, 10.31, 9.53], [1.86, 3.27, 6.74], [6.95, 8.3, 2.91], [4.01, 7.37, 4.23], [6.44, 8.21, 7.91], [0.09, 3.96, 9.84], [8.33, 10.57, 11.28], [1.22, 1.36, 4.99], [3.25, 1.45, 0.6], [0.1, 2.3, 3.13], [0.56, 0.02, 3.15], [2.57, 6.81, 2.44], [0.38, 6.87, 1.72], [10.21, 4.54, 2.7], [4.57, 9.81, 6.99], [0.54, 0.6, 8.35], [10.86, 6.46, 9.8], [3.22, 4.12, 0.45], [0.02, 4.76, 5.64], [2.79, 0.82, 7.03], [7.82, 3.9, 1.58], [1.23, 8.22, 11.48], [8.18, 6.29, 9.69], [7.51, 2.27, 11.08], [1.73, 5.89, 11.48], [7.39, 1.19, 8.66], [2.27, 10.02, 8.23], [0.86, 7.31, 4.03], [7.81, 3.78, 9.01], [9.39, 5.71, 0.39], [5.41, 2.85, 1.11], [6.26, 1.34, 3.64], [9.26, 3.4, 5.99], [2.54, 5.57, 5.62], [10.85, 10.06, 0.56], [0.75, 1.54, 11.24], [7.0, 10.76, 7.04], [5.84, 5.75, 8.75], [5.39, 10.42, 2.95], [9.38, 8.21, 11.03], [7.65, 3.18, 4.3], [10.13, 4.93, 7.85], [6.38, 9.54, 0.69], [10.34, 3.21, 0.77], [6.45, 4.7, 11.02], [1.15, 5.51, 7.94], [9.72, 1.81, 9.68], [2.77, 0.69, 9.67], [5.35, 3.47, 3.94], [3.97, 7.86, 8.64], [3.37, 2.81, 2.8]], "Si": [[3.8, 2.81, 1.23], [6.14, 9.43, 6.86], [2.06, 0.15, 8.31], [9.7, 9.79, 10.94], [9.29, 4.46, 1.36], [2.36, 1.95, 5.97], [10.01, 4.8, 6.25], [5.74, 9.05, 2.11], [7.56, 8.96, 4.27], [11.36, 3.5, 2.15], [6.75, 3.42, 0.45], [0.9, 9.64, 0.72], [9.46, 6.69, 10.58], [7.07, 5.13, 9.58], [11.36, 5.21, 8.88], [3.47, 6.89, 5.68], [8.11, 2.28, 9.58], [2.14, 0.75, 11.15], [6.69, 11.4, 3.11], [5.28, 7.07, 8.03], [1.41, 4.8, 6.49], [3.31, 8.98, 7.62], [7.87, 0.59, 7.22]]}}, "density": {"method": "The volume that VASP's r²SCAN+rVV10 gave after the learned potential's quench.", "known_error": "It was 4% from the measured density (root mean square) in 45 oxide glasses and dense films.", "g_per_cm3": 2.08}, "thermal_conductivity": {"method": "Calculated by the harmonic theory of Allen and Feldman, in r²SCAN+rVV10 without spin, by our plane-wave PAW DFT code. That relaxed the cell's atoms again at its volume, to 0.003 eV/Å, and found its force constants by perturbation theory, at 500 eV and Γ. They were interpolated to 4×4×4 wavevectors, with the long-ranged forces of the Born charges. A mode's diffusivity sums its couplings to the others by the heat flux, and we gave that sum's delta function a Gaussian's standard deviation of 1.6 meV, which is four spacings of the lower half of the modes. The modes have Bose–Einstein statistics, and the structure is frozen at every temperature. Anharmonicity, the long free paths of sound waves, any electrons' heat and a film's interfaces are left out.", "known_error": "It usually reads low, and it failed its check on films. For about 55 bulk oxide glasses at room temperature, it gave a median 0.8 of the measured value, and 0.65 to 1.1 for eight in ten. About a quarter of those were measured as diffusivities, which we multiplied by our own heat capacities. For 19 oxide and nitride films the median was 0.8 too, but that range was 0.5 to 1.6, and it predicted the changes between one laboratory's films no better than assuming none. In–Zn and In–Ga–Zn oxides read 0.45 to 0.75, and no oxide of Hf or Zr could be checked. Other temperatures are nearly unchecked, and the cold values can be much lower still, as Si₃N₄'s was at 100 K.", "at_300_k_w_per_m_k": 0.722, "along_x_y_and_z_at_300_k_w_per_m_k": [0.711, 0.858, 0.598], "by_temperature_w_per_m_k": {"100 K": 0.363, "150 K": 0.492, "200 K": 0.589, "250 K": 0.663, "300 K": 0.722, "400 K": 0.807, "500 K": 0.864, "600 K": 0.903}}, "dielectric_response": {"method": "Perturbation theory in r²SCAN+rVV10 by our DFT code, on a shifted 2×2×2 mesh, with the ions' part from the harmonic modes at Γ. One soft mode can dominate that part in a cell.", "known_error": "These weren't themselves checked against measurements. In 356 oxide cells both constants were a median 2% above those of a method in VASP, whose static constant erred by about 25% against measured oxides. That one was 1.6 to 1.8 times too high for five of nine films with much La or Zr, and only 0.4 to 0.6 of the four highest measured constants, those of Nb₂O₅, SrTa₂O₆, LaLuO₃ and a bismuth borate.", "electronic_dielectric_constant": 2.11, "static_dielectric_constant": 3.6, "mean_born_charges_e": {"Al": 2.62, "B": 2.24, "O": -1.56, "Si": 3.15}}, "run_times": ["r²SCAN+rVV10 relaxation, perturbation theory with a field and Allen–Feldman sums in our DFT code (104 atoms): 535 s on 16 vCPUs (AMD EPYC)."]}